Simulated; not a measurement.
{"formula": "TiAs2O7", "space_group": "C2/c", "property": "point defect", "of": {"defect": "interstitial O"}, "method": {"name": "HSE06 supercell at one k-point, with the atoms held where r²SCAN left them after a search in PBEsol, and corrected for its size", "program": "VASP 6.6.1, with our DFT code for the band gap and the permittivities, and pydefect 0.10.1 for the correction", "known_error": "This sort of defect wasn't checked systematically, but donors' levels deeper than 0.1 eV were 0.3 eV from measured ones on average, and anion vacancies' 0.5 eV."}, "notes": ["Charges from +2 to −2 were calculated, in a supercell of 80 atoms whose images lie 10.3 Å apart. There, at one mean-value k-point, away from Γ, VASP relaxed 16 defect structures with PBEsol, and then, with r²SCAN, the best at each charge that the defect held. A relaxation stops, often at its first step in the second functional, once it is predicted to gain under 4 meV more in the first or 8 meV in the second, and that gain is counted. One that runs out of steps may have up to 50 meV left. The size correction (after Kumagai and Oba) uses a static permittivity of 14 to 21 by axis.", "Each charge's spin was chosen at a k-point that splits degenerate levels, and in PBEsol unless another came close there, so a higher one may be the true one. Only its likeliest places were calculated, so a lower one may have been missed. Only the nearest neighbours are listed, so longer bonds may be left out.", "In such a compound of Ti, HSE06's gap may be too wide as well as too narrow, and the levels' depths err with it.", "The remaining notes are on the crystal's structure and ground state.", "In a wide-gap oxide of Ti, V, Nb, Ta, Mo or W, the gap in r²SCAN is typically 0 to 15% below the measured edge of absorption, by our tests."], "caution": "Some of these results are doubtful; see the notes after them.", "values": {"host_band_gap_eV": 4.58, "stable_charges": [2, 1, 0, -2], "transition_levels": [{"charges": "+2/+1", "above_valence_band_eV": 1.16, "below_conduction_band_eV": 3.42}, {"charges": "+1/0", "above_valence_band_eV": 2.24, "below_conduction_band_eV": 2.34}, {"charges": "0/-2", "above_valence_band_eV": 2.73, "below_conduction_band_eV": 1.85}]}, "structure": {"cell": {"a": 6.903, "b": 7.973, "c": 9.459, "beta": 103.96}, "sites": [["Ti", "4a", 0, 0, 0], ["As", "8f", 0.1945, 0.3664, 0.1988], ["O", "4e", 0, 0.4716, 0.25], ["O", "8f", 0.1059, 0.1817, 0.13], ["O", "8f", 0.1296, 0.1607, 0.6466], ["O", "8f", 0.2408, 0.0086, 0.9228]], "relaxed_in": "r²SCAN", "starting_structure": "a measured one from the Crystallography Open Database"}, "ground_state": {"method": "r²SCAN", "program": "our DFT code", "energy_above_hull_meV_per_atom": 0, "magnetic_order": "none"}, "notes_on_the_results": {"notes": ["VASP then ran HSE06 on five of the defect's structures and on the perfect cell, with the atoms held. Those are the states that were stable in r²SCAN or might become so, and the hybrid hasn't tested any other charge. The valence-band top is the perfect cell's highest level, moved by r²SCAN's step from its k-point to the true top, and the gap of 4.6 eV is HSE06's by our DFT code.", "As the Fermi level rises through the gap, the defect's charge goes from +2 to +1, then 0, then −2. (+2/+1) lies 1.16 eV above the valence-band top and 3.42 eV below the conduction-band bottom. (+1/0) lies 2.24 eV above the valence-band top and 2.34 eV below the conduction-band bottom. (0/−2) lies 2.73 eV above the valence-band top and 1.85 eV below the conduction-band bottom. It takes more than one electron at once (negative U), and there the charge −1 lies 0.49 eV higher.", "Counting from the valence-band top, the study from r²SCAN's energies, in the same gap, has (+2/+1) at 1.06 eV; (+1/0) at 2.16 eV; (0/−2) at 2.57 eV.", "At a charge of −2, it has 2 As at 1.87 to 1.95 Å, 1 Ti at 2.07 Å and 1 O at 2.23 Å, and one O atom has moved 1.2 Å away from it. At a charge of 0, it has 1 O at 1.47 Å. At a charge of +1, with one unpaired electron and 73% of the atoms' spin on one O, it has 1 O at 1.34 Å. At a charge of +2, it has 2 O at 1.45 Å.", "At a charge of +1, HSE06 leaves a force of 1.3 eV/Å, net of any in the perfect cell, on an atom, so that state might gain up to some tenths of an eV by relaxing.", "Another form of this crystal is 5 meV per atom lower, so this one may be unstable to a distortion that this supercell can't hold."]}, "run_times": {"this_property": ["Our DFT code, r²SCAN single point (20 atoms, 45 k-points): 10 s on 4 vCPUs (AMD EPYC).", "Our DFT code, HSE06 single point with band energies (20 atoms, 30 k-points, bands at 3 k-points): 74 s on 16 vCPUs (AMD EPYC).", "Our DFT code, r²SCAN single point with band energies (20 atoms, 75 k-points, bands at 4 k-points): 29 s on 4 vCPUs (AMD EPYC).", "Our DFT code, r²SCAN DFPT Γ-point phonons, permittivity and Born charges with their ground state (20 atoms, 45 k-points, further k-points of its own for the field's response): 58 s on 16 vCPUs (AMD EPYC).", "pydefect, finite-size charge corrections, 19 runs: 2 to 3 s each on 4 vCPUs, summing to 49 s.", "Its runs, timed or not, include those on the perfect crystal, and the semilocal search for the defect's structures."]}}